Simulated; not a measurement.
{"formula": "Ra2EuUO6", "space_group": "P2_1/c", "property": "band gap", "method": {"name": "HSE06, without phonons or spin–orbit coupling", "program": "dft", "known_error": "We have no test on such magnets, and in our tests on four magnetic dioxides of actinides HSE06 missed the measured gap by 0.3 eV on average."}, "notes": ["Whether the gap is direct is left open, since the calculated cell is nearly 2 copies of a smaller one, whose bands it folds together.", "HSE06 with spin–orbit coupling isn't set up here for magnets.", "Spin–orbit coupling, which is left out, splits a partly filled f shell, and may change this gap markedly.", "The remaining notes are on the crystal's structure and ground state.", "The crystal's structure is within 0.1 Å of space group C2/m.", "Nearly all the compounds of Ra from which the hull is built are copies of like elements' compounds, so a missing competing phase is likelier than usual.", "r²SCAN can make the volume of a compound of divalent Eu 5% too small. It also binds trivalent Eu too weakly, by about 0.6 eV for each Eu atom beyond its usual error, in our test against measurement.", "A partly filled 5f shell has several states in r²SCAN, and a calculation can end in one that is up to 0.1 eV per atom above the lowest, with another gap and another ranking of the magnetic orders.", "The ground state's moments on uranium are the spins alone, without the orbital moments that spin–orbit coupling brings. The real moments on uranium, and their order, may be quite different, or they may vanish.", "r²SCAN can give a metal moments that are too large, or that the real one lacks, and can choose the wrong order."], "caution": "Some of these results are doubtful; see the notes after them.", "structure": {"cell": {"a": 6.332, "b": 6.268, "c": 10.877, "beta": 125.44}, "sites": [["Ra", "4e", 0.2546, 0.0039, 0.7506], ["Eu", "2a", 0, 0, 0], ["U", "2d", 0.5, 0, 0.5], ["O", "4e", 0.2033, 0.0047, 0.2635], ["O", "4e", 0.2909, 0.7338, 0.0315], ["O", "4e", 0.3026, 0.2563, 0.0339]], "relaxed_in": "r²SCAN", "starting_structure": "a guess, made by putting other elements into another crystal's structure, with its cell estimated from like compounds, by learned potentials and a fit to DFT's volumes"}, "values": {"band_gap_eV": 1.57, "gap_type": null, "least_direct_gap_eV": null, "band_gap_with_spin_orbit_eV": null}, "ground_state": {"method": "r²SCAN", "program": "dft", "energy_above_hull_meV_per_atom": 0, "band_gap_eV": 0.0, "band_gap_with_spin_orbit_eV": 0.0, "magnetic_order": "ferromagnetic", "kind_of_order_is_decided_in_this_method": false}, "notes_on_the_results": {"notes": ["HSE06's state is the lower of two that were found with the d or f orbitals filled differently, by 94 meV per atom.", "The structure was relaxed as a metal's, since r²SCAN leaves it no gap.", "The remaining notes are on the crystal's structure and ground state.", "Its Eu has a moment of about 6 μB, which marks it as trivalent, or nearly so. The real trivalent ion has no moment in its ground state, since its orbital moment, which is left out here, cancels its spin. r²SCAN also puts its one empty majority-spin 4f level at or just above the Fermi level, which closes any real gap or makes it far too narrow.", "The magnetic order is undecided, since the lowest states are too close to rank with confidence.", "r²SCAN puts europium's filled 4f states too high, which often closes a gap, and then makes its magnetic order unreliable. In that functional the crystal's electrons nearly fill whole bands, so the real one may well be a semiconductor. r²SCAN puts the filled 5f levels of uranium too high and the empty ones too low, which can close a gap, and then makes its magnetic order unreliable. Such salts are usually insulators, so the real crystal may well have a gap."]}, "run_times": {"this_property": ["HSE06 single point with band energies, 2 runs (20 atoms, 12 k-points, bands at 9 k-points, spin-polarised): 10 to 15 min each on 32 vCPUs (Intel Xeon).", "PBEsol+U single point, 2 runs (20 atoms, 8 k-points, spin-polarised): 41 to 73 s each on 4 vCPUs (Intel Xeon).", "PBEsol+U search for the lowest filling of the orbitals (20 atoms, 8 k-points, spin-polarised, light settings): 7.7 min on 4 vCPUs (Intel Xeon).", "Together these used 14 vCPU-hours."]}}